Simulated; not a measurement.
{"formula": "NiV5(PO4)6", "space_group": "P1", "property": "effective masses", "method": {"name": "r²SCAN+U without spin–orbit coupling or phonons, as the bare bands' conductivity masses, averaged over each edge's carriers at 300 K", "program": "The DFT code and BoltzTraP2 26.3.1"}, "notes": ["A carrier's mass is the harmonic mean over directions.", "The distance to the next band is the least at one k-point, among the states within 0.1 eV of the edge.", "A density-of-states mass is that of one band with both spins which would hold as many carriers.", "The moments are held in their order, which a real crystal may have lost at 300 K. Another order, even of nearly the same energy, can halve or double a heavy mass.", "Values are capped at 50 mₑ. A heavier mass is only rough, and the interpolation's noise can make it far too light.", "These masses can depend strongly on the U, and with the same U two codes differed by a quarter in one of our tests. Real carriers in such a crystal may hop as small polarons, which are left out.", "Coordinates of k are in the reciprocal axes of the conventional cell.", "The remaining notes are on the crystal's structure and ground state.", "In our tests on oxides, the gap in r²SCAN with a U missed measured ones by 0.5 eV on average, and was about as often too wide as too narrow.", "r²SCAN+U can choose the wrong magnetic order, or give one to a crystal that really has none.", "With a U, an order of the d orbitals can distort a crystal far more than it really does."], "caution": "Some of these results are doubtful; see the notes after them.", "values": {"electron_mass_mₑ": "over 50", "electron_masses_by_direction_mₑ": {"at 2° from [011]": "over 50", "at 19° from [10−1]": "over 50", "at 24° from [1−11]": "over 50"}, "electron_density_of_states_mass_mₑ": 13, "effective_density_of_conduction_states_at_300_K_per_cm3": 1.1e+21, "conduction_bottom_at": "near k = (0.59, −0.01, 0.32)", "distance_to_the_next_conduction_band_of_its_spin_eV": 0.52, "distance_to_the_conduction_bottom_of_the_other_spin_eV": 0.23, "hole_mass_mₑ": 23, "hole_masses_by_direction_mₑ": {"at 5° from b": 9.0, "at 23° from the normal to the bc plane": "over 50", "at 3° from the normal to the ab plane": "over 50"}, "hole_density_of_states_mass_mₑ": 8.7, "effective_density_of_valence_states_at_300_K_per_cm3": 6.5e+20, "valence_top_at": "zone-boundary point k = (0.5, 0, 0.5)", "distance_to_the_next_valence_band_of_its_spin_eV": 0.21, "distance_to_the_valence_top_of_the_other_spin_eV": 0.99}, "structure": {"cell": {"a": 8.322, "b": 8.341, "c": 8.409, "alpha": 61.24, "beta": 61.39, "gamma": 61.6}, "sites": [["Ni", "1a", 0, 0, 0], ["V", "1a", 0.1412, 0.1411, 0.1425], ["V", "1a", 0.2851, 0.2812, 0.2845], ["V", "1a", 0.4967, 0.4975, 0.4997], ["V", "1a", 0.6409, 0.6386, 0.6423], ["V", "1a", 0.7863, 0.7848, 0.7869], ["P", "1a", 0.0961, 0.3922, 0.6886], ["P", "1a", 0.1871, 0.8924, 0.601], ["P", "1a", 0.3926, 0.6872, 0.1004], ["P", "1a", 0.5974, 0.184, 0.8934], ["P", "1a", 0.6877, 0.0977, 0.3948], ["P", "1a", 0.8924, 0.5975, 0.187], ["O", "1a", 0.0274, 0.8204, 0.6443], ["O", "1a", 0.0495, 0.3933, 0.1975], ["O", "1a", 0.092, 0.2392, 0.8872], ["O", "1a", 0.1338, 0.3267, 0.533], ["O", "1a", 0.1607, 0.9547, 0.7523], ["O", "1a", 0.1956, 0.0508, 0.3992], ["O", "1a", 0.2395, 0.888, 0.0942], ["O", "1a", 0.2547, 0.4731, 0.635], ["O", "1a", 0.3232, 0.5311, 0.1375], ["O", "1a", 0.3891, 0.7324, 0.5713], ["O", "1a", 0.3931, 0.1919, 0.05], ["O", "1a", 0.471, 0.6335, 0.2577], ["O", "1a", 0.5335, 0.1357, 0.3236], ["O", "1a", 0.5518, 0.7052, 0.9004], ["O", "1a", 0.5692, 0.3864, 0.7339], ["O", "1a", 0.6329, 0.255, 0.4739], ["O", "1a", 0.6427, 0.0252, 0.8219], ["O", "1a", 0.7068, 0.8959, 0.5524], ["O", "1a", 0.7322, 0.5682, 0.3886], ["O", "1a", 0.748, 0.1572, 0.9588], ["O", "1a", 0.8224, 0.6413, 0.0281], ["O", "1a", 0.888, 0.0955, 0.2404], ["O", "1a", 0.8941, 0.5526, 0.7078], ["O", "1a", 0.9574, 0.7489, 0.1606]], "relaxed_in": "r²SCAN+U (U = 2.4 eV on Ni and 1 eV on V)", "starting_structure": "a calculated one from the Materials Project"}, "ground_state": {"method": "r²SCAN+U", "program": "dft", "energy_above_hull_meV_per_atom": 62, "magnetic_order": "ferrimagnetic", "kind_of_order_is_decided_in_this_method": false}, "notes_on_the_results": {"notes": ["Electrons, whose edge lies at a point near k = (0.59, −0.01, 0.32): 59 mₑ at 2° from [011], 100 at 19° from [10−1] and 180 at 24° from [1−11], with a harmonic mean of 92. Their density-of-states mass, that of one band with both spins which would hold as many carriers as all their valleys do, is 12.8 mₑ. At the edge's own wavevector, the next band of its spin lies 0.56 eV higher. Among the states within 0.1 eV of the edge, that vertical distance falls to about 0.52 eV. The other spin's edge lies about 0.23 eV higher.", "The valence band comes within 0.02 eV of its top at a point near k = (0.59, −0.01, 0.32) too.", "Holes, whose edge lies at the zone-boundary point k = (0.5, 0, 0.5): 9.04 mₑ at 5° from b, 59 at 23° from the normal to the bc plane and 830 at 3° from the normal to the ab plane, with a harmonic mean of 23.3. Their band comes within 0.02 eV of that edge at a point near k = (0.59, −0.01, 0.32), where the gap counts as direct. Their density-of-states mass, that of one band with both spins which would hold as many carriers as all their valleys do, is 8.72 mₑ. At the edge's own wavevector, the next band of its spin lies 0.27 eV lower. Among the states within 0.1 eV of the edge, that vertical distance falls to about 0.21 eV. The other spin's edge lies about 0.99 eV lower.", "HSE06 puts the conduction bottom at zone-boundary point k = (0.5, 0, 0.5), so the electrons' masses may differ from these.", "The gap of these bands, 0.23 eV, is well under HSE06's, 0.68, but HSE06 can overstate the gaps of such compounds, so either may be the nearer.", "The real crystal may be a metal, without these band edges.", "The remaining notes are on the crystal's structure and ground state.", "The crystal's structure is within 0.1 Å of space group R3.", "The crystal's relaxation began in space group R3 with 36 atoms in the primitive cell, and didn't keep that symmetry.", "The magnetic order is undecided, since the lowest states are too close to rank with confidence."], "on_the_method": {"known_error": "We have no test on magnets or on bands as narrow as its electrons' and holes', whose masses depend strongly on the functional and the U, and whose real carriers often hop as small polarons."}}, "run_times": {"this_property": ["r²SCAN+U single point with band energies, 5 runs (36 atoms, 192 k-points, spin-polarised): from 2.6 min (bands at 1 k-point) to 7.1 min (bands at 320 k-points) on 16 vCPUs (AMD EPYC), summing to 23 min.", "BoltzTraP2, band interpolation and Boltzmann transport (36 atoms, 7 bands, 147 irreducible k-points): 3 s on 4 vCPUs (AMD EPYC).", "Together these used 6.1 vCPU-hours."]}}